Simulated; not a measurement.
{"formula": "Zr3ZnN", "space_group": "Pm-3m", "property": "orbital make-up of the electronic states", "method": {"name": "r²SCAN, with Löwdin's projections of the states", "program": "our DFT code", "known_error": "In our tests on 61 crystals, our DFT code and VASP agreed within 0.05 eV on a centre and 1 point on a share nine times in ten, but another choice of orbitals often changes a share by 10 to 60% of itself, and typically moves a centre by 0.1 eV, or by 0.3 for an early metal's d and 0.7 for a metal's p."}, "notes": ["Our DFT code projects the states on free atoms' orbitals, made orthogonal by Löwdin's method, and our own script averages over energy, so counts and shares are approximate.", "A shell's centre is the mean energy of the middle 80% of its filled states, over all its element's atoms, and its marks are the means around their 10% and 90% points. Its count includes its share of the bonds, so a formally empty shell has one too.", "What a shell has below the lowest energy that is counted, as in the 2s bands of N, O and F, is left out, so its count can be short.", "In our tests against measurement (in arXiv:1505.05245 and arXiv:2007.11150), r²SCAN put the d states of Zn and Cd 1.6 to 3.2 eV too high.", "Energies are from the Fermi level, and states are counted down to −12 eV, or −17 for Zn 3d. A shell may have gaps between its marks, so its centre is a mean and needn't be a level. Weight in a distant band can pull a mark far out, and the centre too.", "Densities of states are of both spins, and are converged to about 5%, except beside narrow peaks and in dips. Those at the Fermi level are averaged over about 0.1 eV, so beside a steep edge they take in its tail.", "The rest of the states lies in shells that aren't named, such as most elements' outer s, or in no orbital, as between the atoms. Most metals' empty p shells aren't projected on, so their neighbours' counts and shares take in part of that weight."], "values": {"filled_shells": {"Zr 4d": {"electrons_per_atom": 3.0, "centre_eV": -2.21, "lower_mark_eV": -5.7, "upper_mark_eV": -0.4}, "Zn 3d": {"electrons_per_atom": 9.9, "centre_eV": -7.08, "lower_mark_eV": -7.1, "upper_mark_eV": -7.0}, "N 2p": {"electrons_per_atom": 4.1, "centre_eV": -5.3, "lower_mark_eV": -6.5, "upper_mark_eV": -3.9}}, "states_at_the_fermi_level_per_eV_per_atom": 0.45, "mean_states_per_eV_per_atom_in_ranges_from_the_fermi_level": {"−1.5 to 0 eV": 0.53, "−0.3 to 0 eV": 0.5, "0 to 0.3 eV": 0.47, "0 to 1.5 eV": 0.8}, "shares_at_the_fermi_level_percent": {"Zr 4d": 94, "N 2p": 2, "the rest": 4}, "states_at_the_fermi_level_per_eV_per_atom_of_its_element": {"Zr 4d": 0.7, "Zn 3d": 0.011, "N 2p": 0.035}}, "structure": {"cell": {"a": 4.434}, "sites": [["Zr", "3c", 0, 0.5, 0.5], ["Zn", "1a", 0, 0, 0], ["N", "1b", 0.5, 0.5, 0.5]], "relaxed_in": "r²SCAN", "starting_structure": "a calculated one from the Alexandria database"}, "ground_state": {"method": "r²SCAN", "program": "our DFT code", "energy_above_hull_meV_per_atom": 108, "magnetic_order": "none"}, "notes_on_the_results": {"notes": ["Within 1.5 eV of the Fermi level the density of states, per eV and atom and averaged over about 0.1 eV, is highest (1.51) at +0.65 eV. It stays above half of that from +0.43 to +1.03 eV. Within 1.5 eV of the Fermi level it is lowest (0.38) at −0.55 eV.", "The remaining notes are on the crystal's structure and ground state.", "The crystal lies 108 meV per atom above another structure of this formula, one from the Materials Project in space group Cmcm."]}, "run_times": {"this_property": ["Our DFT code, r²SCAN single point with density of states (5 atoms, 8×8×8 k-mesh, 15×15×15 k-mesh for the density of states): 13 s on 4 vCPUs (AMD EPYC)."]}}